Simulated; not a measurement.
{"formula": "YIrCuSi2", "space_group": "I-4m2", "property": "Bader charges", "method": {"name": "r²SCAN, with Bader's analysis of the density", "program": "our DFT code", "known_error": "In our tests on over 100 crystals, our DFT code's and VASP's mean charges of an element differed by 0.01 e in the median, and by about 0.3 e at most, in perchlorates, where our DFT code's match a calculation with all the electrons."}, "notes": ["A Bader charge is not an oxidation state: in a salt it's usually smaller, and in an alloy it also counts how the atoms share the space.", "Our own script averages the atoms' charges, and gives any maximum of the density on a bond between two like atoms of a non-metal or metalloid to those atoms.", "Electrons between the atoms, as in an electride, count as an atom's unless the density has a maximum there.", "The values leave out spin–orbit coupling."], "values": {"mean_charges_e": {"Y": 1.75, "Ir": -1.93, "Cu": -0.14, "Si": 0.16}, "mean_basin_volumes_Å3": {"Y": 14.6, "Ir": 23.4, "Cu": 13.0, "Si": 14.7}}, "structure": {"cell": {"a": 4.028, "c": 9.916}, "sites": [["Y", "2a", 0, 0, 0], ["Ir", "2c", 0, 0.5, 0.25], ["Cu", "2d", 0, 0.5, 0.75], ["Si", "4e", 0, 0, 0.3799]], "relaxed_in": "r²SCAN", "starting_structure": "a calculated one from the Alexandria database"}, "ground_state": {"method": "r²SCAN", "program": "our DFT code", "energy_above_hull_meV_per_atom": 74, "magnetic_order": "none"}, "run_times": {"this_property": ["Our DFT code, r²SCAN single point with Bader charges (5 atoms, 1,125 k-points): 26 s on 4 vCPUs (AMD EPYC)."]}}